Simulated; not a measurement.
{"material": "Fm-3m LaSe(100) on Fm-3m Cu(111)", "family": "joints between two conductors", "design": {"substrate": "Cu", "film": "LaSe", "fit": 1}, "method": "One abrupt interface between two stoichiometric slabs in vacuum, at 0 K, with the film strained to the substrate. Indices are on the axes of each space group's standard setting. Each crystal was relaxed beforehand in r²SCAN+rVV10 in VASP. The learned potential PET-MAD ranked its faces and endings, and with D3 chose the arrangement, and but for magnetic metals and some other magnets set the film's thinning and inner displacements and each slab's far face, which DFT holds as they are. r²SCAN+rVV10 in our DFT code (PAW, 480 eV, dipole correction) relaxed up to 6 Å on each side of the interface, and the same atoms of each slab alone, for up to three pairs of endings. The values are those of the pair with the highest work of separation less the cost of its two cuts, which is the potential's less what the bare slabs gain in DFT.", "check_against_measurements": {"summary": "The works were compared with published values for 30 pairs. The 6 pairs of solid elements, whose values rest on estimated surface energies, were 0.27 J/m² off (root mean square), but the 24 of a metal on a carbide, nitride or boride, mostly measured as liquid drops and then raised by 28% (the median by which the solid metals' calculated surface energies exceed their liquids' measured surface tensions), were 1.3 J/m² too high on average, and their differences hardly beat predicting none (1.15 against 1.26 J/m²). The work functions of 41 faces, nearly all of elements, were 0.31 eV off, and 0.11 eV too low on average. Works between other compounds, and the distance, are unchecked. About a fifth of the library was added after this comparison: most of its magnets, ordered alloys and semimetals, every crystal of over 24 atoms, and those with Pr, Nd or a noble gas.", "properties": {"work of separation": {"bar": "missed, with an error in a change of 1.18 J/m², against a bar of 0.45 and 1.44 for predicting no change", "least_change_taken_as_resolved": "1.45 J/m²"}, "contact potential": {"bar": "missed, with an error in a change of 0.41 eV, against a bar of 0.30 and 0.82 for predicting no change", "least_change_taken_as_resolved": "0.45 eV"}}}, "warnings": ["Nothing tests how far the two crystals would react in time, or whether this interface could be grown. Other faces, endings or oxygen contents can give very different values."], "substrate": {"formula": "Cu", "space_group": "Fm-3m", "lattice_lengths_A": [3.569, 3.569, 3.569], "face": "(111)", "cells_in_the_ending": 1, "outer_planes_before_relaxing": "Cu, Cu at 2.1 Å", "bare_work_function_eV": 4.96}, "film": {"formula": "LaSe", "space_group": "Fm-3m", "lattice_lengths_A": [6.083, 6.083, 6.083], "face": "(100)", "cells_in_the_ending": 1, "outer_planes_before_relaxing": "LaSe, LaSe at 3.0 Å", "on_the_relaxed_bare_face": "each element's outermost atom lies at a depth of 0.0 Å for Se and 0.3 Å for La", "note": "The lattice lengths are the unstrained crystal's, and the bare levels the strained film's.", "bare_work_function_eV": 2.27}, "fit": "3 cells of LaSe(100) on 10 of Cu(111), with [011] along [1-21], in 55.2 Å² and 84 atoms; the film is strained by +1.6% and −2.2% in the plane and +0.3% along its normal", "values": {"work_of_separation_J_per_m2": 1.73, "shortest_distance_across_A": 2.75, "contact_potential_eV": -2.68}, "standard_errors": {}, "definitions": {"work_of_separation_J_per_m2": "The energy to part the interface into two relaxed slabs, with the film still strained.", "shortest_distance_across_A": "The shortest distance between an atom of the substrate and one of the film.", "contact_potential_eV": "The film's work function less the substrate's, on the bare faces that join."}, "search": ["the learned potential PET-MAD, with D3's dispersion, relaxed 32 placings, and has a work of separation of 1.79 J/m² for this one", "LaSe ends, before relaxing and in one cell of its face, in LaSe, LaSe at 3.0 Å"], "other_endings": [], "bonding": "shortest distance across 2.75 Å (La–Cu, the film's atom first); contacts within 1.17 times their covalent radii and 0.7 Å of both atoms' shortest: La–Cu 16.3 per nm² at 2.75–3.43 Å, Se–Cu 1.8 per nm² at 2.88 Å", "structure": {"cell_A": [[0.0, 4.372, 0.0], [-12.62, 0.0, 0.0], [0.0, 0.0, 35.84]], "symbols": "Cu Cu Cu Cu Cu Cu Cu Cu Cu Cu Cu Cu Cu Cu Cu Cu Cu Cu Cu Cu Cu Cu Cu Cu Cu Cu Cu Cu Cu Cu Cu Cu Cu Cu Cu Cu Cu Cu Cu Cu Cu Cu Cu Cu Cu Cu Cu Cu Cu Cu Cu Cu Cu Cu Cu Cu Cu Cu Cu Cu La Se La Se La Se La Se La Se La Se La Se La Se La Se La Se La Se La Se", "substrate_atoms": 60, "positions_from_the_learned_potential_A": [[-8.83, 0.72, 6.76], [-10.1, 1.45, 8.79], [-10.09, 0.0, 10.82], [-8.83, 0.73, 12.87], [-10.1, 1.47, 14.92], [-10.1, 4.36, 16.93], [-10.1, 2.91, 6.76], [-11.36, 3.64, 8.79], [-11.35, 2.19, 10.82], [-10.09, 2.91, 12.84], [-11.34, 3.62, 14.87], [-11.35, 2.18, 17.09], [-6.31, 0.72, 6.76], [-7.57, 1.45, 8.79], [-7.57, 0.0, 10.82], [-6.31, 0.73, 12.86], [-7.55, 1.48, 14.9], [-7.55, 4.36, 16.83], [-7.57, 2.91, 6.76], [-8.83, 3.64, 8.79], [-8.83, 2.19, 10.82], [-7.57, 2.91, 12.84], [-8.84, 3.64, 14.87], [-8.82, 2.18, 16.96], [-3.79, 0.72, 6.76], [-5.05, 1.45, 8.79], [-5.04, 0.0, 10.82], [-3.78, 0.74, 12.87], [-5.06, 1.48, 14.9], [-5.07, 4.36, 16.83], [-5.05, 2.91, 6.76], [-6.31, 3.64, 8.79], [-6.3, 2.19, 10.82], [-5.04, 2.91, 12.84], [-6.31, 3.62, 14.85], [-6.31, 2.18, 17.15], [-1.26, 0.72, 6.76], [-2.52, 1.45, 8.79], [-2.52, 0.0, 10.82], [-1.26, 0.73, 12.87], [-2.51, 1.47, 14.92], [-2.52, 4.36, 16.93], [-2.52, 2.91, 6.76], [-3.79, 3.64, 8.79], [-3.78, 2.19, 10.82], [-2.52, 2.91, 12.84], [-3.77, 3.65, 14.87], [-3.8, 2.18, 16.96], [-11.36, 0.72, 6.76], [-0.0, 1.45, 8.79], [-12.61, 0.0, 10.82], [-11.36, 0.73, 12.87], [-12.61, 1.49, 14.91], [-12.62, 4.35, 16.8], [-12.62, 2.91, 6.76], [-1.26, 3.64, 8.79], [-1.26, 2.19, 10.82], [-12.62, 2.91, 12.84], [-1.27, 3.63, 14.87], [-1.26, 2.18, 17.07], [-6.32, 2.15, 28.78], [-8.42, 4.34, 29.08], [-8.42, 4.34, 25.92], [-6.32, 2.15, 25.88], [-6.32, 2.15, 22.9], [-8.42, 4.34, 22.77], [-8.45, 4.34, 19.49], [-6.32, 2.15, 19.91], [-2.11, 2.15, 28.78], [-4.21, 4.34, 29.08], [-4.22, 4.34, 25.92], [-2.11, 2.15, 25.88], [-2.11, 2.15, 22.92], [-4.21, 4.34, 22.77], [-4.2, 4.34, 19.48], [-2.09, 2.15, 19.94], [-10.53, 2.15, 28.78], [-0.01, 4.34, 29.08], [-0.01, 4.34, 25.92], [-10.53, 2.15, 25.88], [-10.52, 2.15, 22.92], [-0.01, 4.34, 22.79], [-0.01, 4.33, 19.52], [-10.56, 2.15, 19.93]], "relaxed_positions_A": [[-8.83, 0.72, 6.76], [-10.1, 1.45, 8.79], [-10.09, 0.0, 10.82], [-8.83, 0.73, 12.87], [-10.1, 1.46, 14.92], [-10.1, 4.36, 16.91], [-10.1, 2.91, 6.76], [-11.36, 3.64, 8.79], [-11.35, 2.19, 10.82], [-10.09, 2.91, 12.85], [-11.34, 3.62, 14.88], [-11.36, 2.18, 17.05], [-6.31, 0.72, 6.76], [-7.57, 1.45, 8.79], [-7.57, 0.0, 10.82], [-6.31, 0.73, 12.87], [-7.55, 1.47, 14.91], [-7.55, 4.36, 16.86], [-7.57, 2.91, 6.76], [-8.83, 3.64, 8.79], [-8.83, 2.19, 10.82], [-7.57, 2.91, 12.85], [-8.84, 3.64, 14.88], [-8.82, 2.18, 16.95], [-3.79, 0.72, 6.76], [-5.05, 1.45, 8.79], [-5.04, 0.0, 10.82], [-3.78, 0.73, 12.87], [-5.06, 1.47, 14.91], [-5.06, 4.36, 16.85], [-5.05, 2.91, 6.76], [-6.31, 3.64, 8.79], [-6.3, 2.19, 10.82], [-5.04, 2.91, 12.85], [-6.31, 3.61, 14.88], [-6.31, 2.18, 17.14], [-1.26, 0.72, 6.76], [-2.52, 1.45, 8.79], [-2.52, 0.0, 10.82], [-1.26, 0.73, 12.87], [-2.51, 1.46, 14.92], [-2.51, 4.36, 16.92], [-2.52, 2.91, 6.76], [-3.79, 3.64, 8.79], [-3.78, 2.19, 10.82], [-2.52, 2.91, 12.85], [-3.77, 3.64, 14.88], [-3.79, 2.18, 16.96], [-11.36, 0.72, 6.76], [-0.0, 1.45, 8.79], [-12.61, 0.0, 10.82], [-11.35, 0.73, 12.87], [-12.61, 1.48, 14.92], [-12.62, 4.36, 16.84], [-12.62, 2.91, 6.76], [-1.26, 3.64, 8.79], [-1.26, 2.19, 10.82], [-12.62, 2.91, 12.85], [-1.27, 3.62, 14.88], [-1.25, 2.18, 17.04], [-6.32, 2.17, 28.86], [-8.42, 4.35, 29.16], [-8.42, 4.35, 26.0], [-6.32, 2.17, 25.96], [-6.32, 2.17, 23.0], [-8.42, 4.35, 22.83], [-8.42, 4.36, 19.55], [-6.32, 2.17, 20.02], [-2.11, 2.17, 28.86], [-4.22, 4.35, 29.16], [-4.22, 4.35, 26.0], [-2.11, 2.17, 25.96], [-2.11, 2.17, 23.0], [-4.22, 4.35, 22.83], [-4.22, 4.36, 19.56], [-2.11, 2.17, 20.02], [-10.53, 2.17, 28.86], [-0.01, 4.35, 29.16], [-0.01, 4.35, 26.0], [-10.53, 2.17, 25.96], [-10.53, 2.17, 23.0], [-0.01, 4.35, 22.84], [-0.01, 4.36, 19.59], [-10.53, 2.17, 20.02]], "largest_force_eV_per_A": 0.015}, "run_times": ["structure search with the learned potential PET-MAD and D3 (84 atoms): 138 s on 16 vCPUs (Intel Xeon).", "r²SCAN+rVV10 relaxation of a slab in our DFT code, 3 runs (24 to 84 atoms): 44 to 232 s each on 16 vCPUs (AMD EPYC, Intel Xeon).", "r²SCAN+rVV10 single point of a slab in our DFT code, 3 runs (24 to 84 atoms): 26 to 315 s each on 16 vCPUs (AMD EPYC)."]}